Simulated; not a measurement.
{"formula": "C7H9ClN4O4S", "space_group": "P-1", "property": "electric field gradients and quadrupole couplings", "method": {"name": "r²SCAN+rVV10", "program": "dft", "known_error": "In our tests on 74 crystals, 83 quadrupole couplings of various elements lay typically 10% from the measured ones, and within 25% four times in five, though small ones can be far off."}, "notes": ["The gradients are for atoms at rest. Vzz is the tensor's principal value of largest size. A coupling is the size of eQVzz/h, for the isotope's tabulated quadrupole moment Q (Stone, IAEA, INDC(NDS)-0833, 2021). A site's number counts its element's sites in the structure's order.", "Our tests had no ²H, and no ¹⁴N in a molecule. Where water or a CH₃, NH₃ or NH₄ group turns, a measured coupling is an average, and can be far smaller.", "The remaining notes are on the crystal's structure and ground state.", "In a crystal of molecules, the gap in r²SCAN+rVV10 was typically 35 to 45% narrower than by G₀W₀ in our tests."], "caution": "Some of these results are doubtful; see the notes after them.", "values": {"sites": {"C1": {"Vzz_1e21_V_per_m2": 3.07, "asymmetry": 0.26}, "C2": {"Vzz_1e21_V_per_m2": 4.63, "asymmetry": 0.15}, "C3": {"Vzz_1e21_V_per_m2": 1.62, "asymmetry": 0.73}, "C4": {"Vzz_1e21_V_per_m2": -3.07, "asymmetry": 0.58}, "C5": {"Vzz_1e21_V_per_m2": 3.13, "asymmetry": 0.24}, "C6": {"Vzz_1e21_V_per_m2": -3.69, "asymmetry": 0.8}, "C7": {"Vzz_1e21_V_per_m2": 2.62, "asymmetry": 0.78}, "H1": {"Vzz_1e21_V_per_m2": 2.87, "asymmetry": 0.08, "isotope": "2H", "quadrupole_coupling_size_MHz": 0.198, "highest_NQR_line_MHz": 0.153}, "H2": {"Vzz_1e21_V_per_m2": 2.76, "asymmetry": 0.03, "isotope": "2H", "quadrupole_coupling_size_MHz": 0.191, "highest_NQR_line_MHz": 0.144}, "H3": {"Vzz_1e21_V_per_m2": 2.68, "asymmetry": 0.11, "isotope": "2H", "quadrupole_coupling_size_MHz": 0.185, "highest_NQR_line_MHz": 0.144}, "H4": {"Vzz_1e21_V_per_m2": 3.0, "asymmetry": 0.2, "isotope": "2H", "quadrupole_coupling_size_MHz": 0.207, "highest_NQR_line_MHz": 0.166}, "H5": {"Vzz_1e21_V_per_m2": 2.81, "asymmetry": 0.06, "isotope": "2H", "quadrupole_coupling_size_MHz": 0.194, "highest_NQR_line_MHz": 0.149}, "H6": {"Vzz_1e21_V_per_m2": 3.07, "asymmetry": 0.15, "isotope": "2H", "quadrupole_coupling_size_MHz": 0.212, "highest_NQR_line_MHz": 0.167}, "H7": {"Vzz_1e21_V_per_m2": 2.78, "asymmetry": 0.07, "isotope": "2H", "quadrupole_coupling_size_MHz": 0.192, "highest_NQR_line_MHz": 0.147}, "H8": {"Vzz_1e21_V_per_m2": 3.52, "asymmetry": 0.15, "isotope": "2H", "quadrupole_coupling_size_MHz": 0.243, "highest_NQR_line_MHz": 0.191}, "H9": {"Vzz_1e21_V_per_m2": 3.16, "asymmetry": 0.17, "isotope": "2H", "quadrupole_coupling_size_MHz": 0.218, "highest_NQR_line_MHz": 0.173}, "O1": {"Vzz_1e21_V_per_m2": 19.7, "asymmetry": 0.04, "isotope": "17O", "quadrupole_coupling_size_MHz": 12.2, "highest_NQR_line_MHz": 3.66}, "O2": {"Vzz_1e21_V_per_m2": 19.5, "asymmetry": 0.02, "isotope": "17O", "quadrupole_coupling_size_MHz": 12.1, "highest_NQR_line_MHz": 3.62}, "O3": {"Vzz_1e21_V_per_m2": 19.6, "asymmetry": 0.0, "isotope": "17O", "quadrupole_coupling_size_MHz": 12.1, "highest_NQR_line_MHz": 3.64}, "O4": {"Vzz_1e21_V_per_m2": 19.6, "asymmetry": 0.04, "isotope": "17O", "quadrupole_coupling_size_MHz": 12.1, "highest_NQR_line_MHz": 3.63}, "N1": {"Vzz_1e21_V_per_m2": -8.67, "asymmetry": 0.61, "isotope": "14N", "quadrupole_coupling_size_MHz": 4.28, "highest_NQR_line_MHz": 3.87}, "N2": {"Vzz_1e21_V_per_m2": -11.3, "asymmetry": 0.13, "isotope": "14N", "quadrupole_coupling_size_MHz": 5.59, "highest_NQR_line_MHz": 4.37}, "N3": {"Vzz_1e21_V_per_m2": 2.35, "asymmetry": 0.92, "isotope": "14N", "quadrupole_coupling_size_MHz": 1.16, "highest_NQR_line_MHz": 1.14}, "N4": {"Vzz_1e21_V_per_m2": -6.5, "asymmetry": 0.4, "isotope": "14N", "quadrupole_coupling_size_MHz": 3.21, "highest_NQR_line_MHz": 2.73}, "S": {"Vzz_1e21_V_per_m2": 20.8, "asymmetry": 0.63, "isotope": "33S", "quadrupole_coupling_size_MHz": 35.0, "highest_NQR_line_MHz": 18.6}, "Cl": {"Vzz_1e21_V_per_m2": -0.42, "asymmetry": 0.81, "Vzz_axis": "towards a neighbouring O", "isotope": "35Cl", "quadrupole_coupling_size_MHz": 0.826, "highest_NQR_line_MHz": 0.457}}}, "structure": {"cell": {"a": 7.476, "b": 8.55, "c": 8.852, "alpha": 104.44, "beta": 100.24, "gamma": 101.06}, "sites": [["C", "2i", 0.1297, 0.4902, 0.2661], ["C", "2i", 0.1488, 0.3621, 0.143], ["C", "2i", 0.1857, 0.796, 0.3937], ["C", "2i", 0.194, 0.6546, 0.2685], ["C", "2i", 0.2306, 0.3989, 0.0223], ["C", "2i", 0.2899, 0.5635, 0.0274], ["C", "2i", 0.3372, 0.2307, 0.495], ["H", "2i", 0.0668, 0.4647, 0.3611], ["H", "2i", 0.1015, 0.2335, 0.1404], ["H", "2i", 0.1148, 0.7737, 0.4865], ["H", "2i", 0.1929, 0.0641, 0.5917], ["H", "2i", 0.2474, 0.3026, 0.9242], ["H", "2i", 0.3123, 0.8054, 0.1477], ["H", "2i", 0.352, 0.6046, 0.9383], ["H", "2i", 0.4336, 0.1352, 0.2996], ["H", "2i", 0.4971, 0.3534, 0.3779], ["O", "2i", 0.0866, 0.9714, 0.7486], ["O", "2i", 0.2156, 0.9802, 0.016], ["O", "2i", 0.2698, 0.7841, 0.7978], ["O", "2i", 0.4131, 0.0716, 0.8561], ["N", "2i", 0.2567, 0.075, 0.5002], ["N", "2i", 0.2642, 0.9416, 0.3882], ["N", "2i", 0.2691, 0.6842, 0.147], ["N", "2i", 0.4274, 0.2398, 0.3807], ["S", "2i", 0.3129, 0.3963, 0.6327], ["Cl", "2i", 0.2475, 0.9516, 0.8563]], "relaxed_in": "r²SCAN+rVV10", "starting_structure": "a measured one from the Crystallography Open Database"}, "ground_state": {"method": "r²SCAN+rVV10", "program": "dft", "energy_above_hull_meV_per_atom": 526, "magnetic_order": "none"}, "notes_on_the_results": {"notes": ["By Löwdin's projections, Cl's p orbital along the axis of Vzz holds 1.01 electrons, and the two across it 1.01 each on average. These counts move charge from anions to cations, so they compare only between sites with like neighbours, and to about 0.03 electron. In our tests an imbalance of under 0.2 electron followed the gradient poorly.", "Where the asymmetry is near 1, Vzz's sign and axis say little."]}, "run_times": {"this_property": ["r²SCAN+rVV10 single point with electric field gradients (52 atoms, 96 k-points): 32 s on 16 vCPUs (Intel Xeon).", "r²SCAN+rVV10 single point (52 atoms, 96 k-points): 48 s on 16 vCPUs (Intel Xeon).", "Together these used 21 vCPU-minutes."]}}